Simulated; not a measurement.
{"formula": "SrAg2SiSe2S2", "space_group": "C2", "property": "electric field gradients and quadrupole couplings", "method": {"name": "r²SCAN", "program": "dft", "known_error": "In our tests on 74 crystals, 83 quadrupole couplings of various elements lay typically 10% from the measured ones, and within 25% four times in five, though small ones can be far off."}, "notes": ["The gradients are for atoms at rest. Vzz is the tensor's principal value of largest size. A coupling is the size of eQVzz/h, for the isotope's tabulated quadrupole moment Q (Stone, IAEA, INDC(NDS)-0833, 2021).", "The remaining notes are on the crystal's structure and ground state.", "r²SCAN puts Cu's and Ag's filled d levels too high, so such a compound's gap is typically 0.6 to 1.1 eV too narrow, and can close."], "caution": "Some of these results are doubtful; see the notes after them.", "structure": {"cell": {"a": 10.352, "b": 6.9, "c": 7.039, "beta": 131.32}, "sites": [["Ag", "4c", 0.1958, 0, 0.6815], ["Sr", "2a", 0, 1.0045, 0], ["Si", "2b", 0, 0.4922, 0.5], ["Se", "4c", 0.1583, 0.6876, 0.849], ["S", "4c", 0.1621, 0.3183, 0.4833]], "relaxed_in": "r²SCAN", "starting_structure": "a calculated one from the Open Quantum Materials Database"}, "values": {"sites": {"Ag": {"Vzz_1e21_V_per_m2": -11.7, "asymmetry": 0.9}, "Sr": {"Vzz_1e21_V_per_m2": -3.6, "asymmetry": 0.02, "isotope": "87Sr", "quadrupole_coupling_size_MHz": 26.5, "highest_NQR_line_MHz": 4.42}, "Si": {"Vzz_1e21_V_per_m2": 1.05, "asymmetry": 0.4}, "Se": {"Vzz_1e21_V_per_m2": 22.3, "asymmetry": 0.68}, "S": {"Vzz_1e21_V_per_m2": 9.52, "asymmetry": 0.7, "Vzz_axis": "towards a neighbouring Si", "isotope": "33S", "quadrupole_coupling_size_MHz": 16.0, "highest_NQR_line_MHz": 8.62}}}, "ground_state": {"method": "r²SCAN", "program": "dft", "energy_above_hull_meV_per_atom": 22, "magnetic_order": "none"}, "notes_on_the_results": {"notes": ["By Löwdin's projections, S's p orbital along the axis of Vzz holds 1.37 electrons, and the two across it 1.71 each on average. These counts move charge from anions to cations, so they compare only between sites with like neighbours, and to about 0.03 electron. In our tests such counts followed large changes of a gradient, but not always those of about 10%.", "Where the asymmetry is near 1, Vzz's sign and axis say little."]}, "run_times": {"this_property": ["r²SCAN single point with electric field gradients (8 atoms, 192 k-points): 24 s on 4 vCPUs (AMD EPYC).", "r²SCAN single point (8 atoms, 192 k-points): 32 s on 4 vCPUs (AMD EPYC).", "Together these used 3.7 vCPU-minutes."]}}